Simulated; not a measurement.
{"series": "A molecule breaks one of a surface atom's bonds (the etchant: H₂O; the proton's relay: H₂O; the surface: Ge(100)-(2×1), with one H on each dimer atom; the site: 1; the bond: to *GeH (a dimer bond); the atom's bonds to the solid: 3)", "what_changes": "the atom's end groups", "about": "These values are gathered from the members' own records, and the series may have further members that aren't given here. A pair of members is compared in the methods that have both. The methods disagree on it if two put it in opposite orders, each by more than any stated margin, and it's otherwise too close to tell if one is within that margin. Signs are counted likewise. A percentage is null where the mean size is within the margin. Agreement between methods doesn't show that they're right.", "quantities": [{"quantity": "the barrier from the lowest earlier minimum on the surface to the saddle, in eV", "methods_and_checks": ["Plane-wave PAW DFT on slabs in VASP 6.6.1, with no zero-point terms. A learned potential proposed the structures, r²SCAN+rVV10 converged them, and any other method is a single point on those. Where 17 saddles from the same search were set against experiments, mostly for small molecules on silicon and metals, r²SCAN+rVV10's energy from the gas was off by 0.38 eV on average (70% of their mean size), and too low in 16. Against seven measured activation energies of eliminations from silanes, halodisilanes and germanes in the gas, r²SCAN+rVV10 with zero-point terms was off by 0.18 eV on average (8%), and missed our mark on the changes between like reactions (0.28 eV off, or about 100% of their mean size). On those molecules ωB97M-V (7%) and CCSD(T) (5%) met our marks. The highest step of one atom's removal didn't predict the measured activation energies of eight whole etches of Si and SiO₂, and missed our mark. Three of those, all by halogens or their atoms, had a stage for which no path to a stable product was found, and the other five were off by 0.8 eV on average (about 80%). These checks, and any counts of repeated searches, are from calculations in our DFT code, another code. The quickest 26 of 28 steps that were searched afresh in both codes had the same sort of outcome, though in one a search found only a part of the path. Their r²SCAN+rVV10 barriers and other energies differed by a mean 0.018 eV (under 2%), and by at most 0.05 eV but for two reaction energies (0.13 and 0.28 eV), whose searches probably found different products. The other 2 weren't compared. RPBE has no dispersion term, so can put a state that dispersion binds, as it does a large adsorbed molecule, far too high. The methods' agreement is therefore also counted without it. A value “on a cluster” is a hybrid's on the slab, corrected to the named method on a cluster that is cut from it, and so isn't independent of that hybrid's."], "members": [{"member": "(OH)", "r²SCAN+rVV10": 1.16, "HSE06-D3(BJ)": 1.26, "rev-vdW-DF2": 1.11, "RPBE": 1.44, "ωB97M-V on a cluster": 1.33}, {"member": "H", "r²SCAN+rVV10": 1.22, "HSE06-D3(BJ)": 1.24, "rev-vdW-DF2": 1.07, "RPBE": 1.12, "ωB97M-V on a cluster": 1.37}], "agreement": {"margin": 0.03, "all methods but RPBE and ωB97M-V on a cluster": {"on_each_member's_sign": {"agree": 2, "disagree": 0}, "on_each_pair's_order": {"agree": 0, "disagree": 1}}, "all methods": {"on_each_member's_sign": {"agree": 2, "disagree": 0}, "on_each_pair's_order": {"agree": 0, "disagree": 1}}, "HSE06-D3(BJ) against r²SCAN+rVV10": {"on_each_member's_sign": {"agree": 2, "disagree": 0}, "on_each_pair's_order": {"agree": 0, "disagree": 0, "too_close_to_tell": 1}, "mean_difference": 0.06, "mean_absolute_difference_as_percent_of_the_mean_size": 5.0, "mean_absolute_difference_in_changes_between_members_as_percent_of_their_mean_size": 133.3}, "rev-vdW-DF2 against r²SCAN+rVV10": {"on_each_member's_sign": {"agree": 2, "disagree": 0}, "on_each_pair's_order": {"agree": 0, "disagree": 1}, "mean_difference": -0.1, "mean_absolute_difference_as_percent_of_the_mean_size": 8.4, "mean_absolute_difference_in_changes_between_members_as_percent_of_their_mean_size": 166.7}, "RPBE against r²SCAN+rVV10": {"on_each_member's_sign": {"agree": 2, "disagree": 0}, "on_each_pair's_order": {"agree": 0, "disagree": 1}, "mean_difference": 0.09, "mean_absolute_difference_as_percent_of_the_mean_size": 16.0, "mean_absolute_difference_in_changes_between_members_as_percent_of_their_mean_size": 633.3}, "ωB97M-V on a cluster against r²SCAN+rVV10": {"on_each_member's_sign": {"agree": 2, "disagree": 0}, "on_each_pair's_order": {"agree": 1, "disagree": 0}, "mean_difference": 0.16, "mean_absolute_difference_as_percent_of_the_mean_size": 13.4, "mean_absolute_difference_in_changes_between_members_as_percent_of_their_mean_size": 33.3}}}, {"quantity": "the largest rise on the whole way from the reactants to the products, any desorption included, in eV", "methods_and_checks": ["Plane-wave PAW DFT on slabs in VASP 6.6.1, with no zero-point terms. A learned potential proposed the structures, r²SCAN+rVV10 converged them, and any other method is a single point on those. Where 17 saddles from the same search were set against experiments, mostly for small molecules on silicon and metals, r²SCAN+rVV10's energy from the gas was off by 0.38 eV on average (70% of their mean size), and too low in 16. Against seven measured activation energies of eliminations from silanes, halodisilanes and germanes in the gas, r²SCAN+rVV10 with zero-point terms was off by 0.18 eV on average (8%), and missed our mark on the changes between like reactions (0.28 eV off, or about 100% of their mean size). On those molecules ωB97M-V (7%) and CCSD(T) (5%) met our marks. The highest step of one atom's removal didn't predict the measured activation energies of eight whole etches of Si and SiO₂, and missed our mark. Three of those, all by halogens or their atoms, had a stage for which no path to a stable product was found, and the other five were off by 0.8 eV on average (about 80%). These checks, and any counts of repeated searches, are from calculations in our DFT code, another code. The quickest 26 of 28 steps that were searched afresh in both codes had the same sort of outcome, though in one a search found only a part of the path. Their r²SCAN+rVV10 barriers and other energies differed by a mean 0.018 eV (under 2%), and by at most 0.05 eV but for two reaction energies (0.13 and 0.28 eV), whose searches probably found different products. The other 2 weren't compared. RPBE has no dispersion term, so can put a state that dispersion binds, as it does a large adsorbed molecule, far too high. The methods' agreement is therefore also counted without it. A value “on a cluster” is a hybrid's on the slab, corrected to the named method on a cluster that is cut from it, and so isn't independent of that hybrid's."], "members": [{"member": "(OH)", "r²SCAN+rVV10": 1.16, "HSE06-D3(BJ)": 1.26, "rev-vdW-DF2": 1.11, "RPBE": 1.44, "ωB97M-V on a cluster": 1.33}, {"member": "H", "r²SCAN+rVV10": 1.22, "HSE06-D3(BJ)": 1.24, "rev-vdW-DF2": 1.07, "RPBE": 1.2, "ωB97M-V on a cluster": 1.37}], "agreement": {"margin": 0.03, "all methods but RPBE and ωB97M-V on a cluster": {"on_each_member's_sign": {"agree": 2, "disagree": 0}, "on_each_pair's_order": {"agree": 0, "disagree": 1}}, "all methods": {"on_each_member's_sign": {"agree": 2, "disagree": 0}, "on_each_pair's_order": {"agree": 0, "disagree": 1}}, "HSE06-D3(BJ) against r²SCAN+rVV10": {"on_each_member's_sign": {"agree": 2, "disagree": 0}, "on_each_pair's_order": {"agree": 0, "disagree": 0, "too_close_to_tell": 1}, "mean_difference": 0.06, "mean_absolute_difference_as_percent_of_the_mean_size": 5.0, "mean_absolute_difference_in_changes_between_members_as_percent_of_their_mean_size": 133.3}, "rev-vdW-DF2 against r²SCAN+rVV10": {"on_each_member's_sign": {"agree": 2, "disagree": 0}, "on_each_pair's_order": {"agree": 0, "disagree": 1}, "mean_difference": -0.1, "mean_absolute_difference_as_percent_of_the_mean_size": 8.4, "mean_absolute_difference_in_changes_between_members_as_percent_of_their_mean_size": 166.7}, "RPBE against r²SCAN+rVV10": {"on_each_member's_sign": {"agree": 2, "disagree": 0}, "on_each_pair's_order": {"agree": 0, "disagree": 1}, "mean_difference": 0.13, "mean_absolute_difference_as_percent_of_the_mean_size": 12.6, "mean_absolute_difference_in_changes_between_members_as_percent_of_their_mean_size": 500.0}, "ωB97M-V on a cluster against r²SCAN+rVV10": {"on_each_member's_sign": {"agree": 2, "disagree": 0}, "on_each_pair's_order": {"agree": 1, "disagree": 0}, "mean_difference": 0.16, "mean_absolute_difference_as_percent_of_the_mean_size": 13.4, "mean_absolute_difference_in_changes_between_members_as_percent_of_their_mean_size": 33.3}}}, {"quantity": "the saddle's energy from the gas, in eV", "methods_and_checks": ["Plane-wave PAW DFT on slabs in VASP 6.6.1, with no zero-point terms. A learned potential proposed the structures, r²SCAN+rVV10 converged them, and any other method is a single point on those. Where 17 saddles from the same search were set against experiments, mostly for small molecules on silicon and metals, r²SCAN+rVV10's energy from the gas was off by 0.38 eV on average (70% of their mean size), and too low in 16. Against seven measured activation energies of eliminations from silanes, halodisilanes and germanes in the gas, r²SCAN+rVV10 with zero-point terms was off by 0.18 eV on average (8%), and missed our mark on the changes between like reactions (0.28 eV off, or about 100% of their mean size). On those molecules ωB97M-V (7%) and CCSD(T) (5%) met our marks. The highest step of one atom's removal didn't predict the measured activation energies of eight whole etches of Si and SiO₂, and missed our mark. Three of those, all by halogens or their atoms, had a stage for which no path to a stable product was found, and the other five were off by 0.8 eV on average (about 80%). These checks, and any counts of repeated searches, are from calculations in our DFT code, another code. The quickest 26 of 28 steps that were searched afresh in both codes had the same sort of outcome, though in one a search found only a part of the path. Their r²SCAN+rVV10 barriers and other energies differed by a mean 0.018 eV (under 2%), and by at most 0.05 eV but for two reaction energies (0.13 and 0.28 eV), whose searches probably found different products. The other 2 weren't compared. RPBE has no dispersion term, so can put a state that dispersion binds, as it does a large adsorbed molecule, far too high. The methods' agreement is therefore also counted without it. A value “on a cluster” is a hybrid's on the slab, corrected to the named method on a cluster that is cut from it, and so isn't independent of that hybrid's."], "members": [{"member": "(OH)", "r²SCAN+rVV10": 0.18, "HSE06-D3(BJ)": 0.36, "rev-vdW-DF2": 0.21, "RPBE": 1.13, "ωB97M-V on a cluster": 0.46}, {"member": "H", "r²SCAN+rVV10": 0.54, "HSE06-D3(BJ)": 0.64, "rev-vdW-DF2": 0.48, "RPBE": 1.2, "ωB97M-V on a cluster": 0.75}], "agreement": {"margin": 0.03, "all methods but RPBE and ωB97M-V on a cluster": {"on_each_member's_sign": {"agree": 2, "disagree": 0}, "on_each_pair's_order": {"agree": 1, "disagree": 0}}, "all methods": {"on_each_member's_sign": {"agree": 2, "disagree": 0}, "on_each_pair's_order": {"agree": 1, "disagree": 0}}, "HSE06-D3(BJ) against r²SCAN+rVV10": {"on_each_member's_sign": {"agree": 2, "disagree": 0}, "on_each_pair's_order": {"agree": 1, "disagree": 0}, "mean_difference": 0.14, "mean_absolute_difference_as_percent_of_the_mean_size": 38.9, "mean_absolute_difference_in_changes_between_members_as_percent_of_their_mean_size": 22.2}, "rev-vdW-DF2 against r²SCAN+rVV10": {"on_each_member's_sign": {"agree": 2, "disagree": 0}, "on_each_pair's_order": {"agree": 1, "disagree": 0}, "mean_difference": -0.015, "mean_absolute_difference_as_percent_of_the_mean_size": 12.5, "mean_absolute_difference_in_changes_between_members_as_percent_of_their_mean_size": 25.0}, "RPBE against r²SCAN+rVV10": {"on_each_member's_sign": {"agree": 2, "disagree": 0}, "on_each_pair's_order": {"agree": 1, "disagree": 0}, "mean_difference": 0.805, "mean_absolute_difference_as_percent_of_the_mean_size": 223.6, "mean_absolute_difference_in_changes_between_members_as_percent_of_their_mean_size": 80.6}, "ωB97M-V on a cluster against r²SCAN+rVV10": {"on_each_member's_sign": {"agree": 2, "disagree": 0}, "on_each_pair's_order": {"agree": 1, "disagree": 0}, "mean_difference": 0.245, "mean_absolute_difference_as_percent_of_the_mean_size": 68.1, "mean_absolute_difference_in_changes_between_members_as_percent_of_their_mean_size": 19.4}}}, {"quantity": "the adsorption energy, in eV", "methods_and_checks": ["Plane-wave PAW DFT on slabs in VASP 6.6.1, with no zero-point terms. A learned potential proposed the structures, r²SCAN+rVV10 converged them, and any other method is a single point on those. Where 17 saddles from the same search were set against experiments, mostly for small molecules on silicon and metals, r²SCAN+rVV10's energy from the gas was off by 0.38 eV on average (70% of their mean size), and too low in 16. Against seven measured activation energies of eliminations from silanes, halodisilanes and germanes in the gas, r²SCAN+rVV10 with zero-point terms was off by 0.18 eV on average (8%), and missed our mark on the changes between like reactions (0.28 eV off, or about 100% of their mean size). On those molecules ωB97M-V (7%) and CCSD(T) (5%) met our marks. The highest step of one atom's removal didn't predict the measured activation energies of eight whole etches of Si and SiO₂, and missed our mark. Three of those, all by halogens or their atoms, had a stage for which no path to a stable product was found, and the other five were off by 0.8 eV on average (about 80%). These checks, and any counts of repeated searches, are from calculations in our DFT code, another code. The quickest 26 of 28 steps that were searched afresh in both codes had the same sort of outcome, though in one a search found only a part of the path. Their r²SCAN+rVV10 barriers and other energies differed by a mean 0.018 eV (under 2%), and by at most 0.05 eV but for two reaction energies (0.13 and 0.28 eV), whose searches probably found different products. The other 2 weren't compared. RPBE has no dispersion term, so can put a state that dispersion binds, as it does a large adsorbed molecule, far too high. The methods' agreement is therefore also counted without it. A value “on a cluster” is a hybrid's on the slab, corrected to the named method on a cluster that is cut from it, and so isn't independent of that hybrid's."], "members": [{"member": "(OH)", "r²SCAN+rVV10": -0.98, "HSE06-D3(BJ)": -0.89, "rev-vdW-DF2": -0.9, "RPBE": -0.31, "ωB97M-V on a cluster": -0.87}, {"member": "H", "r²SCAN+rVV10": -0.68, "HSE06-D3(BJ)": -0.6, "rev-vdW-DF2": -0.6, "RPBE": 0.08, "ωB97M-V on a cluster": -0.62}], "agreement": {"margin": 0.03, "all methods but RPBE and ωB97M-V on a cluster": {"on_each_member's_sign": {"agree": 2, "disagree": 0}, "on_each_pair's_order": {"agree": 1, "disagree": 0}}, "all methods": {"on_each_member's_sign": {"agree": 1, "disagree": 1}, "on_each_pair's_order": {"agree": 1, "disagree": 0}}, "HSE06-D3(BJ) against r²SCAN+rVV10": {"on_each_member's_sign": {"agree": 2, "disagree": 0}, "on_each_pair's_order": {"agree": 1, "disagree": 0}, "mean_difference": 0.085, "mean_absolute_difference_as_percent_of_the_mean_size": 10.2, "mean_absolute_difference_in_changes_between_members_as_percent_of_their_mean_size": 3.3}, "rev-vdW-DF2 against r²SCAN+rVV10": {"on_each_member's_sign": {"agree": 2, "disagree": 0}, "on_each_pair's_order": {"agree": 1, "disagree": 0}, "mean_difference": 0.08, "mean_absolute_difference_as_percent_of_the_mean_size": 9.6, "mean_absolute_difference_in_changes_between_members_as_percent_of_their_mean_size": 0.0}, "RPBE against r²SCAN+rVV10": {"on_each_member's_sign": {"agree": 1, "disagree": 1}, "on_each_pair's_order": {"agree": 1, "disagree": 0}, "mean_difference": 0.715, "mean_absolute_difference_as_percent_of_the_mean_size": 86.1, "mean_absolute_difference_in_changes_between_members_as_percent_of_their_mean_size": 30.0}, "ωB97M-V on a cluster against r²SCAN+rVV10": {"on_each_member's_sign": {"agree": 2, "disagree": 0}, "on_each_pair's_order": {"agree": 1, "disagree": 0}, "mean_difference": 0.085, "mean_absolute_difference_as_percent_of_the_mean_size": 10.2, "mean_absolute_difference_in_changes_between_members_as_percent_of_their_mean_size": 16.7}}}, {"quantity": "the reaction energy, in eV", "methods_and_checks": ["Plane-wave PAW DFT on slabs in VASP 6.6.1, with no zero-point terms. A learned potential proposed the structures, r²SCAN+rVV10 converged them, and any other method is a single point on those. Where 17 saddles from the same search were set against experiments, mostly for small molecules on silicon and metals, r²SCAN+rVV10's energy from the gas was off by 0.38 eV on average (70% of their mean size), and too low in 16. Against seven measured activation energies of eliminations from silanes, halodisilanes and germanes in the gas, r²SCAN+rVV10 with zero-point terms was off by 0.18 eV on average (8%), and missed our mark on the changes between like reactions (0.28 eV off, or about 100% of their mean size). On those molecules ωB97M-V (7%) and CCSD(T) (5%) met our marks. The highest step of one atom's removal didn't predict the measured activation energies of eight whole etches of Si and SiO₂, and missed our mark. Three of those, all by halogens or their atoms, had a stage for which no path to a stable product was found, and the other five were off by 0.8 eV on average (about 80%). These checks, and any counts of repeated searches, are from calculations in our DFT code, another code. The quickest 26 of 28 steps that were searched afresh in both codes had the same sort of outcome, though in one a search found only a part of the path. Their r²SCAN+rVV10 barriers and other energies differed by a mean 0.018 eV (under 2%), and by at most 0.05 eV but for two reaction energies (0.13 and 0.28 eV), whose searches probably found different products. The other 2 weren't compared. RPBE has no dispersion term, so can put a state that dispersion binds, as it does a large adsorbed molecule, far too high. The methods' agreement is therefore also counted without it. A value “on a cluster” is a hybrid's on the slab, corrected to the named method on a cluster that is cut from it, and so isn't independent of that hybrid's."], "members": [{"member": "(OH)", "r²SCAN+rVV10": -0.29, "HSE06-D3(BJ)": -0.17, "rev-vdW-DF2": -0.2, "RPBE": 0.29, "ωB97M-V on a cluster": -0.27}, {"member": "H", "note": "It's to the lowest product found. The path's own is +0.05 eV in r²SCAN+rVV10. ", "r²SCAN+rVV10": -0.04, "HSE06-D3(BJ)": 0.06, "rev-vdW-DF2": 0.02, "RPBE": 0.45}], "agreement": {"margin": 0.03, "all methods but RPBE and ωB97M-V on a cluster": {"on_each_member's_sign": {"agree": 1, "disagree": 1}, "on_each_pair's_order": {"agree": 1, "disagree": 0}}, "all methods": {"on_each_member's_sign": {"agree": 0, "disagree": 2}, "on_each_pair's_order": {"agree": 1, "disagree": 0}}, "HSE06-D3(BJ) against r²SCAN+rVV10": {"on_each_member's_sign": {"agree": 1, "disagree": 1}, "on_each_pair's_order": {"agree": 1, "disagree": 0}, "mean_difference": 0.11, "mean_absolute_difference_as_percent_of_the_mean_size": 66.7, "mean_absolute_difference_in_changes_between_members_as_percent_of_their_mean_size": 8.0}, "rev-vdW-DF2 against r²SCAN+rVV10": {"on_each_member's_sign": {"agree": 1, "disagree": 0, "too_close_to_tell": 1}, "on_each_pair's_order": {"agree": 1, "disagree": 0}, "mean_difference": 0.075, "mean_absolute_difference_as_percent_of_the_mean_size": 45.5, "mean_absolute_difference_in_changes_between_members_as_percent_of_their_mean_size": 12.0}, "RPBE against r²SCAN+rVV10": {"on_each_member's_sign": {"agree": 0, "disagree": 2}, "on_each_pair's_order": {"agree": 1, "disagree": 0}, "mean_difference": 0.535, "mean_absolute_difference_as_percent_of_the_mean_size": 324.2, "mean_absolute_difference_in_changes_between_members_as_percent_of_their_mean_size": 36.0}}}]}